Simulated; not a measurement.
{"formula": "Ca2MgMoO6", "space_group": "P2_1/c", "property": "Seebeck coefficient against doping and temperature", "of": {"carriers": "holes"}, "method": {"name": "Boltzmann equation at a constant relaxation time, on r²SCAN's bands with spin–orbit coupling", "program": "The DFT code and BoltzTraP2 26.3.1", "known_error": "In our only tests with gaps over 1 eV in r²SCAN, on three oxides and TiCoSb, whose gaps reach 2.2 eV, it fell short of all 14 measured coefficients, typically by a third."}, "notes": ["BoltzTraP2 interpolated the bands from 137 k-points that symmetry leaves distinct, and misses further points near the edges by about 4 meV.", "Each mass is that of one parabolic band with as many holes and the same conductivity or Seebeck coefficient.", "The values without an axis are for grains of all orientations side by side. In so low a symmetry the axes are the conductivity's principal ones, which are found anew at each doping and temperature.", "While one sign of carrier conducts, the coefficient depends on how the relaxation time changes with energy, and not on its length. The second set of values has scattering in proportion to the density of states, which in doped crystals missed measurements by more, nearly always falling short, and sometimes had the wrong sign.", "Doping only moves the Fermi level in the static crystal's bands, which is crude at 10²¹ per cm³. Phonon drag and polarons are left out, and whether the crystal can be so doped or so heated isn't calculated.", "The remaining notes are on the crystal's structure and ground state.", "The gap in r²SCAN is typically 20 to 30% too narrow, by our tests."], "caution": "Some of these results are doubtful; see the notes after them.", "values": {"net_doping_per_cm3": [1e+18, 1e+19, 1e+20, 1e+21], "seebeck_coefficient_microvolt_per_K": {"300 K": [802, 604, 406, 215], "600 K": [890, 692, 494, 298], "900 K": [944, 746, 548, 351]}, "seebeck_coefficient_with_scattering_by_density_of_states_microvolt_per_K": {"300 K": [702, 504, 307, 128], "600 K": [838, 640, 443, 253], "900 K": [913, 715, 517, 324]}, "seebeck_coefficient_by_axis_microvolt_per_K": {"best conducting": {"300 K": [785, 586, 388, 195], "600 K": [861, 663, 465, 268], "900 K": [913, 715, 517, 321]}, "second": {"300 K": [819, 621, 424, 234], "600 K": [938, 740, 542, 346], "900 K": [982, 784, 586, 388]}, "third": {"300 K": [841, 643, 446, 255], "600 K": [899, 701, 503, 306], "900 K": [948, 750, 552, 355]}}, "conductivity_over_relaxation_time_1e18_per_ohm_m_s": {"300 K": [0.0024, 0.024, 0.24, 2.1], "600 K": [0.0014, 0.014, 0.14, 1.4], "900 K": [0.0012, 0.012, 0.12, 1.2]}, "conductivity_over_relaxation_time_by_axis_1e18_per_ohm_m_s": {"best conducting": {"300 K": [0.0044, 0.044, 0.43, 3.7], "600 K": [0.0022, 0.022, 0.22, 2.0], "900 K": [0.0016, 0.016, 0.16, 1.5]}, "second": {"300 K": [0.0016, 0.016, 0.16, 1.5], "600 K": [0.0011, 0.011, 0.11, 1.1], "900 K": [0.0011, 0.011, 0.11, 1.1]}, "third": {"300 K": [0.0013, 0.013, 0.13, 1.2], "600 K": [0.0011, 0.011, 0.11, 1.0], "900 K": [0.00093, 0.0093, 0.093, 0.92]}}, "fermi_level_below_the_valence_band_top_eV": {"300 K": [-0.18, -0.12, -0.06, 0.0], "600 K": [-0.43, -0.31, -0.19, -0.07], "900 K": [-0.69, -0.51, -0.33, -0.15]}, "conductivity_mass_in_electron_masses": {"300 K": [12, 12, 12, 13], "600 K": [20, 20, 20, 20], "900 K": [23, 23, 23, 23]}, "seebeck_mass_in_electron_masses": {"300 K": [11, 11, 11, 11], "600 K": [11, 11, 11, 11], "900 K": [11, 11, 11, 11]}, "highest_power_factor_over_relaxation_time_1e10_W_per_m_K2_s": {"300 K": 9.9, "600 K": 12, "900 K": 15}, "doping_at_that_power_factor_per_cm3": {"300 K": 1e+21, "600 K": 1e+21, "900 K": 1e+21}, "seebeck_coefficient_at_that_power_factor_microvolt_per_K": {"300 K": 215, "600 K": 298, "900 K": 351}, "gap_of_these_bands_eV": 2.93}, "structure": {"cell": {"a": 5.39, "b": 5.551, "c": 9.378, "beta": 124.97}, "sites": [["Ca", "4e", 0.236, 0.0523, 0.7479], ["Mg", "2a", 0, 0, 0], ["Mo", "2d", 0.5, 0, 0.5], ["O", "4e", 0.1698, 0.195, 0.4563], ["O", "4e", 0.2592, 0.716, 0.4511], ["O", "4e", 0.348, 0.0272, 0.2595]], "relaxed_in": "r²SCAN", "starting_structure": "a calculated one from the Alexandria database"}, "ground_state": {"method": "r²SCAN", "program": "dft", "energy_above_hull_meV_per_atom": 0, "magnetic_order": "none"}, "notes_on_the_results": {"notes": ["The holes are so heavy that they may hop rather than move in bands, which the calculation assumes.", "The bands have a gap of 2.93 eV, against a gap of 2.94 eV without spin–orbit coupling.", "Within 0.3 eV of their top, the valence bands have maxima at a point near k = (0.39, 0, −0.51) (2 valleys), at the zone-boundary point k = (0, 0.5, 0) (one valley, 0.05 eV lower), at a point near k = (0.5, 0.28, −0.5) (2 valleys, 0.05 eV lower), at a point near k = (0.14, 0, 0.22) (2 valleys, 0.07 eV lower) and further off at other points. Here k is in the reciprocal axes of the conventional cell. Valleys with a barrier of under 15 meV between them count as one.", "The highest power factor is sought among the dopings of 10¹⁷ to 10²¹ per cm³ that give the coefficient the carriers' own sign, and leave the Fermi level within 0.5 eV of the gap. At 300, 600 and 900 K it is still rising at one of those limits."]}, "run_times": {"this_property": ["r²SCAN+SOC single point with band energies, 3 runs (20 atoms, 36 k-points): from 8 s (bands at 5 k-points) to 46 s (bands at 115 k-points) on 16 vCPUs, summing to 80 s.", "BoltzTraP2, band interpolation and Boltzmann transport (20 atoms, 21 bands, 137 irreducible k-points): 9 s on 4 vCPUs (Intel Xeon).", "BoltzTraP2, band interpolation and search for valleys (20 atoms, 21 bands, 137 irreducible k-points): 3 s on 4 vCPUs (Intel Xeon).", "Together these used 22 vCPU-minutes."]}}